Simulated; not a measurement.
{"material": "YSb on ZnO(0001)", "family": "contacts to zinc oxide and gallium oxide", "design": {"semiconductor": "ZnO", "face": "(0001)", "contact": "YSb"}, "name": "YSb on ZnO(0001)", "semiconductor": "ZnO", "semiconductor_face": "(0001)", "contact": "YSb", "contact_structure": "rock salt", "contact_space_group": "Fm-3m", "spin": "none, so any magnetic order is left out", "terminating_element": null, "segregated_element": null, "method": "Periodic cells of alternating semiconductor and contact, each with two interfaces and its own orientation of the contact, which takes the strain. The learned potential PET-MAD chose each cell's endings and arrangement. Our DFT code then relaxed all but the semiconductor's middle in r²SCAN (PAW, 480 eV). A barrier joins r²SCAN's Fermi level to the bulk's HSE06 band edges through the electrostatic potential in that middle, with spin–orbit coupling in the valence edge. It is the named face's, and the interface energy is the mean of that face's and the opposite one's. The interface energy is against the bulk semiconductor and the strained contact, whose strain energy is the learned potential's, at the chemical potentials given, which are in the middle of any range that is left free, and against the pure element for any added atoms. That with no reservoir has each cell at the potentials that favour it least, of those that the two crystals allow. A relaxation has settled once its forces are under 0.12 eV/Å and the next step promises under 0.03 eV, or once they are under 0.35 eV/Å and two steps have gained under 0.03 eV.", "check_against_measurements": {"summary": "This method failed its comparison with measurements on such contacts. Against published electron barriers of 28 contacts on ZnO and β-Ga₂O₃, it was 0.57 eV off (root mean square), and 0.28 eV too low on average. The difference between two contacts was 0.75 eV off, which is worse than the 0.25 eV of predicting none, as it makes barriers vary with the metal far more than measured ones do. Compounds and interface energies are unchecked. That comparison came before the search was made to favour stoichiometric faces, and a rerun of most of its cases was still worse than predicting none. The calculated gaps of ZnO and β-Ga₂O₃ are only 2.50 and 4.19 eV, against a measured 3.35 (as quoted in Allen's thesis, University of Canterbury, 2008) and 4.88 (as quoted by Mock et al., Physical Review B 96, 245205, 2017), so hole barriers are probably too low. So these values are this method's, and aren't known to be a real contact's.", "properties": {}}, "notes": ["on this polar face the barrier is rough, as the potential's slope in the semiconductor's middle is followed in a straight line to the face", "every interface is clean and at 0 K; the search lets the outer 3 to 4 Å of each crystal mix, which for a reactive metal can take up most or all of the contact, as that may be only 11 Å thick", "the search is short and can miss the lowest arrangement, and the barriers have no image lowering or band bending", "the k-mesh is shifted to leave out the zone's centre, so states at a band's very edge aren't sampled; a negative barrier means that the Fermi level lies in the band, and its size is rough", "VASP supplied the band edges' small steps from the k-mesh to the true extrema, and the spin–orbit shift", "in choosing the cells, any more or less O than a stoichiometric face has was priced at whichever end of the semiconductor's range of chemical potentials favours it least", "the search could add or remove outer atoms, so the element that meets the contact needn't be the one that usually ends this face"], "caution": "Some of these results are doubtful; see the notes after them.", "electron_barrier_eV": -1.47, "hole_barrier_eV": 3.97, "hse06_band_gap_eV": 2.5, "interface_energy_J_per_m2": -2.36, "interface_energy_with_no_reservoir_J_per_m2": 0.16, "values_are": "means over the cells", "cells_without_a_result": 0, "barrier_standard_error_eV": 0.27, "barrier_standard_error_is": "from the 0.27 eV by which such a contact's cells usually scatter", "chemical_potentials_against_the_elements_eV": {"Zn": -1.64, "O": -1.64, "Y": -1.42, "Sb": -1.42}, "cells": [{"contact_face": "(111)", "contact_strains_percent": [-2.4, -2.4], "area_angstrom2": 63.6, "formula": "O61Sb16Y22Zn54", "electron_barrier_eV": -1.47, "hole_barrier_eV": 3.97, "interface_energy_J_per_m2": -2.36, "rough_electron_barrier_at_the_opposite_face_eV": 0.94, "depth_of_the_deepest_atom_whose_bonding_differs_from_the_bulks_angstrom": 5.7, "k_mesh": [4, 4, 1], "largest_force_eV_per_angstrom": 0.07, "relaxation_settled": true, "thickest_mixed_layer_angstrom": 1.9, "contact_atoms": 38, "contact_atoms_over_3.6_angstrom_from_the_semiconductors": 23, "structure_from_the_learned_potential": {"lattice_angstrom": [[-1.619, 8.415, 0.0], [-6.478, -5.61, 0.0], [0.117, -3.211, 39.066]], "species": ["Sb", "Sb", "Sb", "Sb", "Y", "Y", "Y", "Y", "O", "O", "O", "O", "O", "O", "O", "Zn", "Zn", "Zn", "Zn", "Zn", "O", "O", "O", "O", "O", "O", "O", "Zn", "Zn", "Zn", "Zn", "Zn", "Zn", "Zn", "O", "O", "O", "O", "O", "O", "O", "Zn", "Zn", "Zn", "Zn", "Zn", "Zn", "Zn", "O", "O", "O", "O", "O", "O", "O", "Zn", "Zn", "Zn", "Zn", "Zn", "Zn", "Zn", "O", "O", "O", "O", "O", "O", "O", "Zn", "Zn", "Zn", "Zn", "Zn", "Zn", "Zn", "O", "O", "O", "O", "O", "O", "O", "Zn", "Zn", "Zn", "Zn", "Zn", "Zn", "Zn", "O", "O", "O", "O", "O", "O", "O", "Zn", "Zn", "Zn", "Zn", "Zn", "Zn", "Zn", "Zn", "Zn", "Zn", "Zn", "Zn", "O", "O", "O", "O", "O", "Zn", "Y", "Y", "Zn", "O", "O", "O", "O", "O", "O", "O", "Y", "Y", "Y", "Y", "Sb", "Sb", "Sb", "Sb", "Y", "Y", "Y", "Y", "Sb", "Sb", "Sb", "Sb", "Y", "Y", "Y", "Y", "Sb", "Sb", "Sb", "Sb", "Y", "Y", "Y", "Y"], "cartesian_positions_angstrom": [[-7.529, 1.671, -14.379], [-4.322, 4.761, -14.325], [-3.515, 0.48, -14.188], [-6.785, -2.38, -14.093], [-6.619, 3.812, -12.532], [-3.064, 2.959, -12.164], [-1.315, -1.386, -11.913], [-4.994, -0.947, -11.744], [-5.05, 2.863, -11.191], [-3.114, 5.022, -11.052], [-6.354, -5.578, -11.012], [-3.013, -0.43, -11.006], [-4.873, -3.006, -10.969], [-6.64, -0.004, -10.834], [-1.719, 2.492, -10.543], [-6.419, 1.785, -10.148], [-4.82, 4.672, -10.12], [-6.448, -3.809, -10.031], [-1.499, 4.483, -9.997], [-2.529, 0.727, -9.587], [-6.466, 1.887, -8.214], [-4.84, 4.663, -8.208], [-6.472, -3.754, -8.116], [-1.684, -0.785, -8.225], [-1.652, 4.68, -8.093], [-3.205, 1.753, -8.081], [-4.884, -0.956, -8.127], [-6.443, -0.014, -7.538], [-3.259, 5.744, -7.6], [-1.637, 8.37, -7.519], [-4.849, -2.777, -7.532], [-4.811, 2.773, -7.561], [-3.361, -0.135, -7.327], [-1.641, 2.793, -7.466], [-4.853, -2.822, -5.546], [-6.488, 0.017, -5.548], [-3.25, -0.013, -5.411], [-4.846, 2.812, -5.582], [0.012, -0.008, -5.548], [-1.616, 2.814, -5.508], [-3.248, 5.632, -5.606], [-6.471, -3.75, -4.909], [-1.636, 4.7, -4.922], [-4.907, -0.963, -4.892], [-6.457, 1.878, -4.911], [-1.596, -0.944, -4.893], [-3.243, 1.883, -4.896], [-4.844, 4.679, -4.922], [-6.478, -3.74, -2.929], [-1.619, 4.675, -2.929], [-4.858, -0.935, -2.929], [-6.478, 1.87, -2.929], [-1.619, -0.935, -2.929], [-3.239, 1.87, -2.929], [-4.858, 4.675, -2.929], [-4.858, -2.805, -2.296], [-6.478, 0.0, -2.296], [-3.239, 0.0, -2.296], [-4.858, 2.805, -2.296], [0.0, 0.0, -2.296], [-1.619, 2.805, -2.296], [-3.239, 5.61, -2.296], [-4.858, -2.805, -0.316], [-6.478, 0.0, -0.316], [-3.239, 0.0, -0.316], [-4.858, 2.805, -0.316], [0.0, 0.0, -0.316], [-1.619, 2.805, -0.316], [-3.239, 5.61, -0.316], [-6.478, -3.74, 0.316], [-1.619, 4.675, 0.316], [-4.858, -0.935, 0.316], [-6.478, 1.87, 0.316], [-1.619, -0.935, 0.316], [-3.239, 1.87, 0.316], [-4.858, 4.675, 0.316], [-6.478, -3.74, 2.296], [-1.619, 4.675, 2.296], [-4.858, -0.935, 2.296], [-6.478, 1.87, 2.296], [-1.619, -0.935, 2.296], [-3.239, 1.87, 2.296], [-4.858, 4.675, 2.296], [-4.858, -2.805, 2.929], [-6.478, 0.0, 2.929], [-3.239, 0.0, 2.929], [-4.858, 2.805, 2.929], [0.0, 0.0, 2.929], [-1.619, 2.805, 2.929], [-3.239, 5.61, 2.929], [-4.779, -2.83, 4.927], [-6.508, -0.051, 4.919], [-3.276, 0.016, 4.928], [-4.799, 2.817, 4.916], [-0.023, 0.009, 5.053], [-1.664, 2.841, 4.926], [-3.286, 5.59, 4.932], [-6.487, -3.573, 5.43], [-1.692, 4.687, 5.569], [-4.821, -0.962, 5.616], [-6.374, 1.823, 5.337], [-1.766, -1.006, 5.536], [-3.215, 1.847, 5.626], [-4.828, 4.634, 5.768], [-1.574, 8.497, 7.141], [-4.721, 3.191, 7.893], [-4.772, -2.5, 7.74], [-1.568, 3.013, 8.309], [-6.15, -0.276, 7.533], [-3.169, 1.965, 7.598], [-1.613, 4.821, 7.628], [-6.396, 1.822, 7.46], [-1.534, -0.959, 7.601], [-0.023, 1.962, 7.548], [-3.421, 5.542, 8.188], [-2.526, 0.4, 9.12], [-6.963, 1.982, 9.642], [-3.851, -2.488, 9.98], [-5.179, 3.027, 9.85], [-3.855, -0.513, 10.397], [-3.54, 5.4, 10.31], [-2.131, 2.415, 10.203], [-0.725, -0.087, 10.496], [-5.499, -2.698, 10.943], [-7.019, 0.425, 10.997], [-3.758, 3.416, 11.331], [-5.357, -0.674, 11.905], [-0.596, 1.821, 11.696], [-2.487, 6.512, 11.971], [-3.4, -2.785, 13.701], [-4.173, 1.467, 13.757], [-7.664, -1.455, 13.773], [-6.5, -5.559, 14.035], [-5.804, -3.175, 15.634], [-2.601, -0.456, 15.598], [-6.603, 0.887, 15.631], [-3.5, 3.77, 15.65], [-5.0, -0.905, 17.519], [-1.796, 1.912, 17.474], [-5.875, 3.28, 17.488], [-2.594, 6.098, 17.478], [-6.661, -5.583, 19.312], [-3.394, -2.816, 19.318], [-7.477, -1.368, 19.33], [-4.211, 1.449, 19.336], [-5.839, -3.237, 21.126], [-2.591, -0.481, 21.127], [-6.654, 0.988, 21.154], [-3.419, 3.765, 21.184], [-2.585, 6.103, 23.07], [-5.897, 3.362, 23.066], [-1.774, 1.815, 22.979], [-5.009, -0.892, 22.986]]}, "structure_relaxed_in_r2scan": {"lattice_angstrom": [[-1.619, 8.415, 0.0], [-6.478, -5.61, 0.0], [0.146, -3.261, 39.114]], "species": ["Sb", "Sb", "Sb", "Sb", "Y", "Y", "Y", "Y", "O", "O", "O", "O", "O", "O", "O", "Zn", "Zn", "Zn", "Zn", "Zn", "O", "O", "O", "O", "O", "O", "O", "Zn", "Zn", "Zn", "Zn", "Zn", "Zn", "Zn", "O", "O", "O", "O", "O", "O", "O", "Zn", "Zn", "Zn", "Zn", "Zn", "Zn", "Zn", "O", "O", "O", "O", "O", "O", "O", "Zn", "Zn", "Zn", "Zn", "Zn", "Zn", "Zn", "O", "O", "O", "O", "O", "O", "O", "Zn", "Zn", "Zn", "Zn", "Zn", "Zn", "Zn", "O", "O", "O", "O", "O", "O", "O", "Zn", "Zn", "Zn", "Zn", "Zn", "Zn", "Zn", "O", "O", "O", "O", "O", "O", "O", "Zn", "Zn", "Zn", "Zn", "Zn", "Zn", "Zn", "Zn", "Zn", "Zn", "Zn", "Zn", "O", "O", "O", "O", "O", "Zn", "Y", "Y", "Zn", "O", "O", "O", "O", "O", "O", "O", "Y", "Y", "Y", "Y", "Sb", "Sb", "Sb", "Sb", "Y", "Y", "Y", "Y", "Sb", "Sb", "Sb", "Sb", "Y", "Y", "Y", "Y", "Sb", "Sb", "Sb", "Sb", "Y", "Y", "Y", "Y"], "cartesian_positions_angstrom": [[-7.548, 1.712, -14.381], [-4.327, 4.862, -14.281], [-3.552, 0.542, -14.18], [-6.8, -2.338, -14.075], [-6.637, 3.846, -12.527], [-3.065, 2.993, -12.181], [-1.327, -1.365, -11.897], [-5.011, -0.918, -11.733], [-5.051, 2.893, -11.183], [-3.116, 5.056, -11.017], [-6.358, -5.558, -10.998], [-3.031, -0.393, -10.987], [-4.89, -2.974, -10.946], [-6.631, 0.006, -10.772], [-1.743, 2.521, -10.512], [-6.421, 1.817, -10.16], [-4.834, 4.689, -10.133], [-6.46, -3.786, -10.039], [-1.52, 4.504, -9.98], [-2.598, 0.825, -9.632], [-6.459, 1.889, -8.208], [-4.836, 4.654, -8.209], [-6.468, -3.758, -8.111], [-1.67, -0.813, -8.188], [-1.645, 4.674, -8.063], [-3.204, 1.746, -8.05], [-4.874, -0.96, -8.076], [-6.438, -0.005, -7.551], [-3.257, 5.729, -7.602], [-1.633, 8.367, -7.531], [-4.841, -2.79, -7.54], [-4.812, 2.775, -7.566], [-3.322, -0.152, -7.331], [-1.629, 2.789, -7.468], [-4.851, -2.83, -5.535], [-6.486, 0.015, -5.537], [-3.244, -0.019, -5.396], [-4.843, 2.807, -5.574], [0.015, -0.012, -5.542], [-1.611, 2.806, -5.5], [-3.247, 5.62, -5.588], [-6.467, -3.756, -4.917], [-1.631, 4.696, -4.933], [-4.902, -0.965, -4.908], [-6.455, 1.875, -4.92], [-1.591, -0.95, -4.902], [-3.24, 1.876, -4.906], [-4.843, 4.674, -4.927], [-6.478, -3.74, -2.929], [-1.619, 4.675, -2.929], [-4.858, -0.935, -2.929], [-6.478, 1.87, -2.929], [-1.619, -0.935, -2.929], [-3.239, 1.87, -2.929], [-4.858, 4.675, -2.929], [-4.858, -2.805, -2.296], [-6.478, 0.0, -2.296], [-3.239, 0.0, -2.296], [-4.858, 2.805, -2.296], [0.0, 0.0, -2.296], [-1.619, 2.805, -2.296], [-3.239, 5.61, -2.296], [-4.858, -2.805, -0.316], [-6.478, 0.0, -0.316], [-3.239, 0.0, -0.316], [-4.858, 2.805, -0.316], [0.0, 0.0, -0.316], [-1.619, 2.805, -0.316], [-3.239, 5.61, -0.316], [-6.478, -3.74, 0.316], [-1.619, 4.675, 0.316], [-4.858, -0.935, 0.316], [-6.478, 1.87, 0.316], [-1.619, -0.935, 0.316], [-3.239, 1.87, 0.316], [-4.858, 4.675, 0.316], [-6.478, -3.74, 2.296], [-1.619, 4.675, 2.296], [-4.858, -0.935, 2.296], [-6.478, 1.87, 2.296], [-1.619, -0.935, 2.296], [-3.239, 1.87, 2.296], [-4.858, 4.675, 2.296], [-4.858, -2.805, 2.929], [-6.478, 0.0, 2.929], [-3.239, 0.0, 2.929], [-4.858, 2.805, 2.929], [0.0, 0.0, 2.929], [-1.619, 2.805, 2.929], [-3.239, 5.61, 2.929], [-4.758, -2.84, 4.933], [-6.552, -0.046, 4.908], [-3.289, -0.004, 4.919], [-4.804, 2.775, 4.886], [-0.029, 0.025, 5.061], [-1.663, 2.83, 4.916], [-3.305, 5.59, 4.912], [-6.476, -3.55, 5.449], [-1.737, 4.673, 5.589], [-4.843, -0.972, 5.6], [-6.387, 1.828, 5.359], [-1.771, -1.013, 5.545], [-3.22, 1.832, 5.636], [-4.81, 4.591, 5.781], [-1.598, 8.5, 7.171], [-4.662, 3.186, 7.855], [-4.824, -2.469, 7.861], [-1.589, 3.039, 8.325], [-6.23, -0.258, 7.441], [-3.129, 1.923, 7.588], [-1.658, 4.831, 7.621], [-6.444, 1.801, 7.472], [-1.56, -0.947, 7.571], [-0.011, 1.977, 7.522], [-3.539, 5.578, 8.232], [-2.509, 0.401, 9.154], [-6.899, 1.996, 9.68], [-3.855, -2.373, 10.012], [-5.088, 3.02, 9.778], [-3.823, -0.406, 10.5], [-3.514, 5.441, 10.305], [-2.116, 2.443, 10.184], [-0.677, -0.056, 10.476], [-5.488, -2.658, 11.004], [-6.969, 0.451, 11.022], [-3.751, 3.47, 11.325], [-5.329, -0.654, 11.989], [-0.597, 1.867, 11.713], [-2.457, 6.535, 11.968], [-3.344, -2.774, 13.718], [-4.143, 1.537, 13.784], [-7.662, -1.432, 13.814], [-6.455, -5.529, 14.037], [-5.784, -3.15, 15.672], [-2.58, -0.424, 15.615], [-6.594, 0.916, 15.695], [-3.481, 3.808, 15.725], [-4.975, -0.88, 17.539], [-1.77, 1.912, 17.502], [-5.86, 3.293, 17.536], [-2.577, 6.142, 17.516], [-6.65, -5.554, 19.372], [-3.387, -2.802, 19.36], [-7.469, -1.358, 19.365], [-4.198, 1.468, 19.381], [-5.82, -3.209, 21.178], [-2.584, -0.477, 21.18], [-6.645, 0.99, 21.205], [-3.399, 3.78, 21.231], [-2.581, 6.115, 23.113], [-5.896, 3.364, 23.107], [-1.768, 1.814, 23.019], [-4.996, -0.855, 23.03]]}}], "notes_on_the_results": {"notes": ["in cell 1 one or more of the contact's atoms have at least four O neighbours, as in their oxide, which the mixed layer's thickness can miss; the barrier is that of this reacted interface", "in cell 1 the two interfaces together hold much more O than the semiconductor's formula gives, as the search could add and remove atoms; a real contact with less O to draw on could have another barrier", "at electron barriers under 0.37 eV the Fermi level is inside r²SCAN's own conduction band, whose electrons may hold the barrier up", "in its cell the two crystals have mixed, so the interface isn't abrupt: the barrier there is that of the mixed layer found, and not of the contact's own crystal and face, and the interface energy includes the heat of that reaction, as far as this thin cell and short search let it go", "the search could add or remove atoms at the chemical potentials given, as if from a reservoir, and the interface energy includes what that gained; had the two crystals been their only source, with pure elements left over, the same cells would give 0.16 J/m², or less if those elements reacted in turn"]}, "run_times": ["structure search with the learned potential PET-MAD (153 atoms): 826 s on 16 vCPUs (AMD EPYC).", "r²SCAN relaxation in our DFT code (153 atoms): 213 s on 16 vCPUs (AMD EPYC).", "r²SCAN single point in our DFT code (153 atoms): 608 s on 16 vCPUs (AMD EPYC)."]}